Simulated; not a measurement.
{"formula": "KNaAgSb", "space_group": "P2_1/m", "property": "electric field gradients and quadrupole couplings", "method": {"name": "r²SCAN+rVV10", "program": "dft", "known_error": "In our tests on 74 crystals, 83 quadrupole couplings of various elements lay typically 10% from the measured ones, and within 25% four times in five, though small ones can be far off."}, "notes": ["The gradients are for atoms at rest. Vzz is the tensor's principal value of largest size. A coupling is the size of eQVzz/h, for the isotope's tabulated quadrupole moment Q (Stone, IAEA, INDC(NDS)-0833, 2021).", "Spin–orbit coupling is left out, which can move the gradients at and beside Sb. In our tests it moved some heavy elements' by next to nothing, and Bi's in Bi₂Se₃ by over half.", "The remaining notes are on the crystal's structure and ground state.", "Without spin–orbit coupling, a narrow gap in r²SCAN+rVV10 of a compound of Sb, Te, Hg or Tl can be too wide as well as too narrow."], "caution": "Some of these results are doubtful; see the notes after them.", "structure": {"cell": {"a": 5.949, "b": 5.846, "c": 6.93, "beta": 102.46}, "sites": [["K", "2e", 0.4386, 0.25, 0.82], ["Na", "2e", 0.814, 0.25, 0.4987], ["Ag", "2a", 0, 0, 0], ["Sb", "2e", 0.2503, 0.25, 0.2969]], "relaxed_in": "r²SCAN+rVV10", "starting_structure": "a calculated one from the Open Quantum Materials Database"}, "values": {"sites": {"K": {"Vzz_1e21_V_per_m2": -1.12, "asymmetry": 0.15, "isotope": "39K", "quadrupole_coupling_size_MHz": 1.63, "highest_NQR_line_MHz": 0.819}, "Na": {"Vzz_1e21_V_per_m2": 0.54, "asymmetry": 0.49, "isotope": "23Na", "quadrupole_coupling_size_MHz": 1.37, "highest_NQR_line_MHz": 0.71}, "Ag": {"Vzz_1e21_V_per_m2": -18.5, "asymmetry": 0.35}, "Sb": {"Vzz_1e21_V_per_m2": -8.5, "asymmetry": 0.83, "Vzz_axis": "at 81° to its shortest bond (to Ag)", "isotope": "121Sb", "quadrupole_coupling_size_MHz": 112, "highest_NQR_line_MHz": 30.3}}}, "ground_state": {"method": "r²SCAN+rVV10", "program": "dft", "energy_above_hull_meV_per_atom": 5, "magnetic_order": "none"}, "notes_on_the_results": {"notes": ["By Löwdin's projections, Sb's p orbital along the axis of Vzz holds 1.61 electrons, and the two across it 1.45 each on average. These counts move charge from anions to cations, so they compare only between sites with like neighbours, and to about 0.03 electron. In our tests an imbalance of under 0.2 electron followed the gradient poorly.", "Where the asymmetry is near 1, Vzz's sign and axis say little."]}, "run_times": {"this_property": ["r²SCAN+rVV10 single point with electric field gradients (8 atoms, 160 k-points): 33 s on 4 vCPUs (Intel Xeon).", "r²SCAN+rVV10 single point (8 atoms, 160 k-points): 64 s on 4 vCPUs (Intel Xeon).", "Together these used 6.5 vCPU-minutes."]}}